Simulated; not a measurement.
{"formula": "BaBiOsO6", "space_group": "P312", "property": "magnetic ground state among collinear orders", "method": {"name": "r²SCAN", "program": "dft", "known_error": "On oxides and halides that come out as metals without a U in our tests, it told rightly whether a magnet has a net moment or is an antiferromagnet in 25 of 44, and gave moments to 32 of 38 that have no magnetic order. Its competing phases and elements may have used any of our builds. Put on one zero, their energies agreed within 0.13 meV per atom in nine of ten, but about one magnetic run in fifty ended in another state."}, "notes": ["The moments are spins alone, and a site's is that within a sphere whose radius is about 0.4 of its atom's shortest bond. That holds only a third to three quarters of a 4d or 5d ion's spin.", "The values with spin–orbit coupling rest on a further run, with no atom moved and the spins started along c. All the others leave it out.", "The polarisation is averaged over about 0.1 eV.", "Without a U, r²SCAN can turn an insulating oxide or halide with moments into a metal.", "The magnetic orders were compared without spin–orbit coupling, which is strong on Os, and can change which is lowest.", "r²SCAN can give a metal moments that are too large, or that the real one lacks, and can choose the wrong order."], "caution": "Some of these results are doubtful; see the notes after them.", "values": {"magnetic_order": "ferromagnetic", "kind_of_order_is_decided_in_this_method": true, "net_moment_μB_per_formula_unit": 1.0, "magnetisation_T": 0.077, "site_moments_μB": {"Os": 0.53}, "spin_polarisation_at_fermi_level_percent": 100, "whole_band_gap_of_the_insulating_spin_eV": 1.22, "with_spin_orbit": {"sizes_of_spin_moments_μB": {"Os": 0.48}, "net_spin_moment_μB_per_formula_unit": 0.92}, "without_it_on_the_same_k_points": {"sizes_of_spin_moments_μB": {"Os": 0.53}, "net_spin_moment_μB_per_formula_unit": 1.0}, "list_of_orders": [{"order": "parallel spins", "energy_meV_per_magnetic_atom": 0}, {"order": "spins opposed in all of the Os–Os pairs at 5.55 Å and none at 5.61 Å", "energy_meV_per_magnetic_atom": 5.5}, {"order": "spins opposed in all of the Os–Os pairs at 5.55 Å and 2/3 at 5.61 Å", "energy_meV_per_magnetic_atom": 35}, {"order": "spins opposed in none of the Os–Os pairs at 5.55 Å and 2/3 at 5.61 Å", "energy_meV_per_magnetic_atom": 36}]}, "structure": {"cell": {"a": 5.61, "c": 5.55}, "sites": [["Ba", "1a", 0, 0, 0], ["Bi", "1d", "1/3", "2/3", 0.5], ["Os", "1f", "2/3", "1/3", 0.5], ["O", "6l", 0.3955, 0.0475, 0.695]], "relaxed_in": "r²SCAN", "starting_structure": "a calculated one from the Alexandria database"}, "ground_state": {"method": "r²SCAN", "program": "dft", "energy_above_hull_meV_per_atom": 50}, "notes_on_the_results": {"notes": ["By their coarse meshes of k-points, the list's energies can be several meV off.", "This is the lowest state found from 12 collinear starts. The list's distances and energies, per Os, are from rougher runs with fewer k-points, on one structure close to the final one. With the two compared states relaxed and with the full k-points, the best other state (spins opposed in all of the pairs at 5.55 Å and 2/3 at 5.61 Å) lies 4.7 meV per Os higher.", "It is a half-metal, with its gap in the minority spin."]}}